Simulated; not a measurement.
{"fragment": "OOH", "formula": "HO2", "covered_by": "CO*, 10 in the cell, or 9.8 a nm²", "face": "Ru(0001)", "about": "Part of a network of reactions for the thermal atomic layer deposition of Ru on itself. The slab was cut from the crystal at rev-vdW-DF2's lattice (a = 2.711, c = 4.276 Å), and is 6.4 Å thick, with its lowest 50% of atoms held. In rev-vdW-DF2's tests of this slab with Cl, CO and an adatom, a finer k-mesh than the energies' moved an energy of adsorption by up to 0.01 eV (0.5%), a wider cell (where the site was the same) by 0.01 eV (0.6%), and more held layers by 0.07 eV (3.3%), where the percentages are of those energies' mean size.", "method": "Plane-wave PAW DFT in our DFT code. rev-vdW-DF2 made the structures and vibrations, from starts that learned potentials proposed, and r²SCAN+rVV10, optB88-vdW and RPBE are single points on those structures. optB88-vdW is close kin to rev-vdW-DF2, so their agreement shows little. RPBE has no dispersion, so it binds large fragments too weakly, to the slab and to each other. A star marks what is adsorbed. Energies are electronic, with no zero-point energy unless they say so. PET-MAD ran with D3 dispersion. The slab is Ru64, with its lowest 32 atoms held, in a cell of 1.02 nm² by 22.5 Å, with a dipole correction. Its k-mesh is 2×2 shifted for structures and 3×3 shifted for energies, which are extrapolated from a Gaussian smearing of 0.2 eV. Each energy had a search for lower electronic states. rev-vdW-DF2's also tested for a magnet, and the other methods have spin only where it found one. In a bond or a structure the slab's atoms are marked (s) and the layer's (l), and z is from the slab's highest atom under the layer alone. Atoms count as bonded within 1.22 times the sum of their covalent radii plus 0.1 Å, and hollows of different stacking aren't told apart. Wavenumbers are with the slab held still, so by the reduced mass the stretch of a bond to one of its atoms is too low, by up to about half where that atom is much the lighter. The layer is held still too, so the stretch of a heavy atom's bond to one of its light atoms can be several times too low. The layer's copies are spectators, and whatever the equation names is added to them. Every structure has that same count, which stay whole on the slab but are arranged anew, and its energy is taken against the layer alone, as its own search arranged it, which needn't be the lowest way. What is added can squeeze the spectators into the rest of a small cell, which can cost more than on a wide face at this coverage. Only a metal atom that is added, bare or in a complex, may bond to spectators, and not if one of its ligands is their like. Any other bond to one counts as another species, and so as another step. Whether such a layer would form, or last at a process's temperature, isn't tested here.", "the_layer_alone_in_rev-vdW-DF2": {"copies_by_their_bonds": {"C to 3 Ru": 7, "C to 1 Ru": 3}}, "known_errors": ["Against 9 binding energies of H, O and small molecules on Ru, Rh and Ir, derived from measurements, the mean absolute error was 0.33 eV (29% of the mean size) in rev-vdW-DF2, 0.49 (43%) in r²SCAN+rVV10, 0.33 (29%) in optB88-vdW and 0.29 (25%) in RPBE. In rev-vdW-DF2, all of them were too strong. RPBE's error is mostly that of NH₃ and two alkanes, which it binds too weakly or not at all. In rev-vdW-DF2, 7 differences between them of over 0.2 eV (0.61 on average) were 25% off, and 100% had the right sign. So rev-vdW-DF2 missed our pass mark (0.2 eV and 25%, with differences under 50% off and 85% right in sign). Trends between faces are barely tested. No measured case had a halogen, a precursor or a large ligand, or was on Mo or a compound.", "That check is of clean faces. Among spectators only two values were checked, water's binding among O on Ru and CO's barrier to burning among O on Rh (with 0.44 of a layer, against the measured 0.5), and the mean absolute error was 0.18 eV (20% of the mean size) in rev-vdW-DF2, 0.33 (37%) in r²SCAN+rVV10, 0.18 (21%) in optB88-vdW and 0.27 (30%) in RPBE. These are too few for a pass.", "A lower arrangement may exist. A fragment that is no step's reactant has seldom had such a start.", "Of 161 random states and tops on covered faces, a search twice as long from another seed found one lower by over 0.1 eV for 29 (18%), by 1.12 eV at most, and only a higher one for 25. It found one for 1 of the 2 that had none.", "In 14 random cases with no spin in the narrower cells, VASP's r²SCAN+rVV10 gave the saddles' heights over their two ends within 0.008 eV of this program's on average (1.0% of their mean size), and 0.04 eV at worst."], "search": "The learned potential PET-MAD relaxed 72 starts, and then 32 changes to the lowest. One more had DFT's state on the clean face, held while the spectators settled. Some were set aside, as it broke up (2 starts); it bonded to a spectator (1 start). Another learned potential relaxed the lowest again. DFT relaxed 5 of the proposed structures.", "reaction": "2 H2O(g) → OOH* + 1.5 H2(g)", "its_energy_eV": {"covered": {"rev-vdW-DF2": 2.58, "r²SCAN+rVV10": 2.62, "optB88-vdW": 2.45, "RPBE": 3.59, "range": "1.14 eV, 41% of their mean size (0.17 eV without RPBE)", "signs": "agree"}}, "in_rev-vdW-DF2": {"bonded": "O to 3 Ru", "bonds_to_the_slab_Å": {"O1–Ru(s)": [2.12, 2.14, 2.15]}, "own_bonds_Å": {"O1–O2": 1.47, "O2–H3": 0.99}, "bader_charge_e": -0.45, "bader_charges_e": {"O1": -0.55, "O2": -0.48, "H3": 0.59}, "work_function_eV": {"the_layer_alone": 6.91, "with_it": 6.69}, "wavenumbers_cm-1": "122 136 299 361 373 421 656 1348 3368", "to_the_nearest_spectators_Å": ["H3–O(l) 1.98", "O1–C(l) 3.17", "O1–C(l) 3.18"], "structure_Å": "O1 0.00 0.00 1.44; O2 -0.01 -0.03 2.91; H3 0.00 -1.00 3.07; Ru(s) 0.00 -1.49 -0.08; Ru(s) -1.33 0.80 -0.04; Ru(s) 1.33 0.80 -0.04; O(l) 0.00 -2.92 2.56; C(l) 0.00 3.14 1.84; C(l) -2.70 1.69 1.38"}, "notes": ["So that value says nothing of the layer's effect, and isn't given."], "doubts": ["Some of these results are doubtful; see the notes after them."], "notes_on_the_results": {"doubts": ["In rev-vdW-DF2 4 of 5 starts of OOH* didn't stay as they were. The lowest of those became OH* + O*, 2.59 eV below the given state, which may be short-lived."]}, "run_times": ["a search for a fragment's layers with the learned potential PET-MAD (104 atoms): 2,716 s on 16 vCPUs (AMD EPYC).", "anneals by molecular dynamics, and relaxations with a learned potential, and not DFT (84 atoms): 67 s on one shared H100.", "relaxations with a learned potential, and not DFT, 2 runs (84 to 87 atoms): 2 to 4 s each on one shared H100.", "rev-vdW-DF2 relaxation of a slab in our DFT code, 9 runs (84 to 87 atoms): 60 to 512 s each on 16 vCPUs (AMD EPYC, Intel Xeon).", "rev-vdW-DF2 single point on a slab in our DFT code, with a search for lower electronic states, 3 runs (84 to 87 atoms): 22 to 382 s each on 16 vCPUs (AMD EPYC, Intel Xeon).", "a search for a fragment's poses with the learned potential PET-MAD (67 atoms): 261 s on 16 vCPUs (AMD EPYC).", "a search for a fragment's poses among spectators with the learned potential PET-MAD (87 atoms): 374 s on 16 vCPUs (AMD EPYC).", "a search for spectators' places around a held fragment with the learned potential PET-MAD (87 atoms): 84 s on 16 vCPUs (AMD EPYC).", "r²SCAN+rVV10 single point on a slab in our DFT code, with a search for lower electronic states, 2 runs (84 to 87 atoms): 137 to 140 s each on 16 vCPUs (AMD EPYC).", "optB88-vdW single point on a slab in our DFT code, with a search for lower electronic states, 2 runs (84 to 87 atoms): 42 to 65 s each on 16 vCPUs (AMD EPYC, Intel Xeon).", "RPBE single point on a slab in our DFT code, with a search for lower electronic states, 2 runs (84 to 87 atoms): 32 to 45 s each on 16 vCPUs (AMD EPYC).", "rev-vdW-DF2 force constants of an adsorbate by finite differences in our DFT code (87 atoms): 201 s on 16 vCPUs (AMD EPYC)."]}